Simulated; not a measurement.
{"formula": "SrSiTeO6", "space_group": "P312", "property": "large polarons", "method": {"name": "r²SCAN, by Fröhlich's model and Feynman's solution of it, from the band masses, the Born charges and the vibrations at Γ", "program": "dft", "known_error": "In our tests on six simple semiconductors and halides, the electrons' coupling lay within 20% of the value that follows from measurements in five (listed by Devreese, arXiv:cond-mat/0004497) and was half of it in CuCl (whose measured phonon we took from memory), and holes, edges of d or f bands and compounds of Pb, Bi or Po weren't tested."}, "notes": ["Spin–orbit coupling is left out. Where an edge is made of the levels of Te, other than s levels, it can change that carrier's mass severalfold, and the other values change with the mass.", "Masses are in electron masses, at the polar phonons' energy from each band edge, and α is the Fröhlich coupling. The model leaves out short-range forces, which can trap a carrier whatever its α.", "Here k is in the reciprocal vectors of the cell that is given.", "The remaining notes are on the crystal's structure and ground state.", "The gap in r²SCAN is typically 20 to 30% too narrow, by our tests."], "caution": "Some of these results are doubtful; see the notes after them.", "structure": {"cell": {"a": 4.952, "c": 5.44}, "sites": [["Sr", "1a", 0, 0, 0], ["Si", "1d", "1/3", "2/3", 0.5], ["Te", "1f", "2/3", "1/3", 0.5], ["O", "6l", 0.0187, 0.3912, 0.6915]], "relaxed_in": "r²SCAN", "starting_structure": "a calculated one, made by putting other elements into a structure from the Materials Project or the Crystallography Open Database and relaxing it with the learned potential PET-OMat"}, "values": {"electron_frohlich_coupling": 2.36, "electron_polaron_binding_meV": 155, "electron_polaron_mass_m_e": 0.89, "hole_frohlich_coupling": null, "hole_polaron_binding_meV": null, "hole_polaron_mass_m_e": null, "mean_longitudinal_polar_phonon_meV": 64}, "ground_state": {"method": "r²SCAN", "program": "dft", "energy_above_hull_meV_per_atom": 9, "magnetic_order": "none"}, "notes_on_the_results": {"notes": ["ε∞ is 3.14 and ε₀ is 8.74, and 1/ε∞ − 1/ε₀, as a mean over directions, is 0.204. The longitudinal polar modes that screen most lie between 22 and 101 meV. One mean stands for them only roughly.", "Electrons, at Γ: the conductivity mass is 0.56, and α uses ⟨√m⟩² = 0.57. Summed over the polar modes, α is 2.36, and with a mean phonon of 63 meV the length √(ħ/2mω) is 10.3 Å. The polaron is bound by 155 meV, and its mass is 0.89.", "Holes, at a point near k = (0.67, −0.33, 0.23): the conductivity mass is 6.2, and α uses ⟨√m⟩² = 7.7. Summed over the polar modes, α is 8.56, and with a mean phonon of 65 meV the length √(ħ/2mω) is 2.8 Å. The polaron is bound by 693 meV, and its mass is 850. With the band's anisotropy, the coupling is taken to add to the polaron's mass as α = 10.40 would in a round band. By direction and band, the masses run from about 2.9 to 12 or more, so one mass stands for them only roughly. The polaron's binding and mass are unsure, since so strongly coupled a carrier may well trap itself and hop, which a large polaron's model doesn't describe. None of these numbers for the holes counts as a value, since in r²SCAN another valley at a point near k = (0.46, −0.23, 0.2), or a flat stretch of the band, lies within 0.05 eV of their edge, and the model leaves that out."]}, "run_times": {"this_property": ["r²SCAN DFPT Γ-point phonons, permittivity and Born charges with their ground state (9 atoms, 81 k-points, further k-points of its own for the field's response): 55 s on 4 vCPUs (Intel Xeon Platinum 8488C).", "r²SCAN single point with band energies, 5 runs (9 atoms, 81 k-points): from 7 s (bands at 1 k-point) to 13 s (bands at 71 k-points) on 4 vCPUs (AMD EPYC), summing to 53 s.", "Together these used 7.2 vCPU-minutes."]}}